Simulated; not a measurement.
{"formula": "Mg3Fe3O8", "space_group": "R-3m", "property": "optical response and colour of a metal", "method": {"name": "r²SCAN+U (U = 2.5 eV on Fe)", "program": "dft", "known_error": "In our tests on 21 metals, its reflectance near 633 nm missed the measured one by 4 percentage points in the median, but by 19 to 28 in copper, TiN and AuAl₂, and in an earlier test by 38 in VN."}, "notes": ["The spectrum is that of independent particles, without local fields or spin–orbit coupling. The free electrons' damping isn't calculated, but taken as 0.1 eV. The transitions between bands are smeared by 0.1 eV, and their lifetimes, which would smooth peaks and dips, are left out.", "A reflectance is a flat surface's at normal incidence, and the colour is that of its mirror reflection in daylight. They and ε are means over polarisations. The film is free-standing and has that mean ε, and the sunlight is AM1.5G. The sphere is far smaller than the wavelength, and a value for a range is a mean over photon energy.", "These are the figures of the magnetic order that is given, and can change much with that order. The plasma energy and colour can be far off if the moments are false.", "The remaining notes are on the crystal's structure and ground state.", "r²SCAN+U can choose the wrong magnetic order, or give one to a crystal that really has none."], "caution": "Some of these results are doubtful; see the notes after them.", "values": {"unscreened_plasma_energy_of_free_electrons_eV": null, "polarisation_of_plasmon_and_onset": "none, as they are those of the mean ε", "lowest_plasmon_eV": null, "interband_onset_eV": null, "reflectance_percent": {"450 nm": 17, "550 nm": 13, "633 nm": 11, "650 nm": 11}, "permittivity_at_633_nm": {"ε1": 3.4, "ε2": 1.4}, "interband_ε2": {"0.5 eV": 7.0, "0.75 eV": 0.53, "1 eV": 0.6, "1.25 eV": 3.4, "1.5 eV": 2.4, "2 eV": 1.2, "3 eV": 2.2, "5 eV": 3.3}, "colour_CIELAB": {"L*": 42, "a*": -4, "b*": -10, "C*": 11}, "sunlight_absorbed_by_an_opaque_piece_percent": 83, "daylight_through_a_10_nm_film_percent": 89, "width_of_hyperbolic_range_eV": 0.24, "absorption_of_a_small_sphere_in_water_um2_per_um3": {"400 to 700 nm": 5.0, "700 to 1350 nm": 5.9}, "mean_interband_ε2_from_800_to_2500_nm": 2.2}, "structure": {"cell": {"a": 5.906, "c": 14.484}, "sites": [["Mg", "9d", 0.5, 0, 0.5], ["Fe", "3a", 0, 0, 0], ["Fe", "6c", 0, 0, 0.3689], ["O", "6c", 0, 0, 0.2421], ["O", "18h", 0.1555, 0.8445, 0.0801]], "relaxed_in": "r²SCAN+U (U = 2.5 eV on Fe)", "starting_structure": "a calculated one from the Alexandria database"}, "ground_state": {"method": "r²SCAN+U", "program": "dft", "energy_above_hull_meV_per_atom": 52, "magnetic_order": "ferrimagnetic", "kind_of_order_is_decided_in_this_method": false}, "notes_on_the_results": {"notes": ["In this method it is a semimetal, whose few free carriers depend on how the Fermi level is smeared. Their plasma energy comes out about 1.3 eV (1.0 across c and 1.7 along c), which is too rough to count as a value, and the plasmon gets none either.", "Up to 8 eV, the mean ε₂ of the transitions between bands has local peaks of 4.7 at 1.4 eV, 4.5 at 4.1 eV and 4.4 at 5.5 eV. It is already over 1 at 0.3 eV, the lowest energy that is looked at, so no onset is given. But it falls under 1 higher up. Counting only energies below 5 eV, it stays there longest from 2.05 eV, and that stretch ends at 2.47 eV.", "At 633 nm, depending on the polarisation, it reflects 12% across c and 9% along c, a contrast of 3 points.", "Between 0.5 and 5 eV, a small sphere of it in water absorbs with its most prominent peak at 0.81 eV, where its cross-section for each volume is 32 μm² per μm³ and ε is −3.6 + 0.91i for the polarisation that absorbs most. The sphere's plasmon needs ε₁ near −3.5 and a small ε₂.", "From 0.68 eV to 0.92 eV the crystal is hyperbolic: ε₁ is negative for one polarisation and positive for another, and in both larger in size than ε₂. The loss matters least at 0.76 eV, where ε is 2.7 + 0.61i across c and −5.3 + 1.3i along c. Its lower end is set by the positive ε₁, and just beyond it ε is 1.3 + 1.3i across c. Its upper end is set by the negative ε₁, and just beyond it ε is −0.62 + 0.77i along c.", "The remaining notes are on the crystal's structure and ground state.", "The magnetic order is undecided, since the lowest states are too close to rank with confidence.", "The crystal comes out as a metal with its U, which suits insulators: a U favours moments, and an order of charges or orbitals that would open a gap can be missed."]}, "run_times": {"this_property": ["r²SCAN+U single point with independent-particle optics (14 atoms, 784 k-points, 131 bands, k·p interpolation between the k-points, spin-polarised): 64 s on 16 vCPUs (AMD EPYC)."]}}